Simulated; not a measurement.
{"material": "amorphous Si₄O₅N₂", "defect": "Ga in place of Si", "method": "These results are calculated by density functional theory, in the hybrid HSE06 unless a key names another functional. The film is modelled by 6 periodic cells, with no surface, which were chosen from 32 for a low energy, a wide gap and few dangling bonds. First learned NEP potentials quenched them from the melt at about 4 K/ps and a chosen density, with springs against gas molecules, and the learned PET-MAD-S 1.6 annealed those. r²SCAN then aged each by keeping whichever of over 100 local disturbances lowered it, and r²SCAN+rVV10 relaxed it to zero stress. Plain r²SCAN then relaxed its atoms once more. Each site is a random Si atom of a cell. The film only relaxes about the defect, and isn't melted or annealed with it, so an impurity that was there during growth may be bonded otherwise. Our plane-wave PAW DFT code relaxed each charge at fixed volume and spin, first in r²SCAN (500 eV) from distorted starts and from the neighbouring charges' structures, and then in HSE06 (450 eV) from the best of those, at the k-point (¼, ¼, ¼), with Γ too for the band edges. Spin–orbit coupling and zero-point motion are left out. Charged cells have Kumagai and Oba's correction, and vertical levels that of Gake et al., both in our own code, with the film's dielectric constants from perturbation theory in r²SCAN, at Γ in one to three of its cells.", "known_error": "In our tests, mostly on vacancies, H and main-group guests in oxides and nitrides, a site's thermodynamic level in HSE06 moved by 0.05 eV in VASP at the same structures (root mean square), by 0.2 in a cell four times as large, and by 0.2 with 60% more starts, which moved a mean of six sites by 0.1. Most hardly moved, and a few by 1 eV or more. Those starts moved HSE06's vertical levels by 0.4 eV, and formation energies in both HSE06 and r²SCAN by 0.2, apart from two sites in Si₃N₄. Where we compared them, HSE06's gaps of such cells lay from about 1.5 eV under measured ones (SiO₂ and AlN) to about 1 over (Nb₂O₅), so whether a level near an edge is in a real film's gap isn't settled.", "check_against_measurements": "We found no measured level of an identified defect in an amorphous nitride. In HSE06, eleven vertical levels in amorphous oxides were 0.9 eV from measured absorption, photoemission and detrapping energies (root mean square), which misses our bar of 0.6, though an absorption also has the attraction that these leave out. The error in a change was 1.2 eV, against 2.1 for predicting none. HSE06's thermodynamic levels in two silicate glasses failed against redox potentials in melts: under 80% of pairs were in order, and changes were worse than predicting none. A melt compensates each charge and these cells don't, and the errors follow the defect's charge, by about 1 eV for each unit.", "warnings": ["Some of these results are doubtful; see the notes after them."], "definitions": "A level is the Fermi level at which two relaxed charges are equal in energy, whatever barrier lies between them. A vertical level keeps the atoms of its first charge, and has no attraction between electron and hole. Each method's edges are its own highest filled and lowest empty levels of the same cell with nothing added. They can be tail states, and they and the film's own traps can lie on the miscoordinated atoms that a fast quench leaves. U is the level at which a charge gains an electron less that at which it loses one. It is given only at sites where every carrier is on or beside the defect, and the spin on the Ga changes in both steps with no bond between anions made or broken, so its mean needn't be the difference of the mean levels. A carrier counts as spread if under about half of it lies in a sphere of 15 atoms' volume. So small a cell can't hold a shallow, hydrogen-like state. A state with no unpaired electron is spin-restricted. Each method has its own state of each charge, which is the lowest that it found, except that one with a spread carrier has to be 0.7 eV lower to count, and one with a carrier trapped elsewhere 0.5 eV. Charges that weren't tried can be lower, as the film itself can trap further carriers. A bond is any contact within 0.45 Å of the covalent radii's sum that no third atom bridges at over 80°. Formation energies have the Fermi level at the method's own valence edge, and exchange atoms with α-Ga and Si. They leave out what the glass itself gained, where undoing the defect shows a gain. If the Ga held all the change, its formal valence would be the charge plus 4. An atom's spin or share is that in its Voronoi cell.", "charges_tried": ["0", "−1", "−2"], "charges_left_out_as_too_large_for_the_cell": ["−3"], "site": "6 of 6", "place_angstrom": [2.52, 7.18, 6.57], "bonds_of_the_Si_that_was_there_in_r2scan": "O at 1.59, O at 1.60, O at 1.60, O at 1.61 Å", "the_host_cells_atoms_by_number_of_bonds_in_r2scan": {"N": {"2": 1, "3": 19}, "O": {"2": 50}, "Si": {"3": 1, "4": 39}}, "structure_before_relaxing_made_from_the_r2scan_host": {"lattice_angstrom": [[11.639, 0.125, -0.219], [0.125, 11.409, -0.137], [-0.219, -0.137, 11.221]], "positions_angstrom": {"N1": [8.12, 10.41, 4.03], "N2": [9.36, 0.56, 6.52], "N3": [5.11, 6.68, 9.82], "N4": [4.92, 9.62, 1.82], "N5": [10.39, 4.58, 4.05], "N6": [7.69, 3.04, 0.42], "N7": [8.94, 5.2, 1.93], "N8": [-0.1, 7.8, 9.24], "N9": [3.77, 2.01, 8.81], "N10": [6.03, 2.82, 7.15], "N11": [2.62, 10.43, 1.35], "N12": [6.72, 1.04, 2.52], "N13": [0.15, 7.5, 0.45], "N14": [10.82, 1.34, 8.37], "N15": [5.14, 2.8, 1.83], "N16": [5.77, 8.65, 4.25], "N17": [9.09, 8.79, 10.3], "N18": [6.52, 9.17, 8.76], "N19": [7.24, 10.09, 6.27], "N20": [10.32, 3.21, 6.05], "O21": [1.63, 0.79, 9.92], "O22": [9.0, 10.52, 8.47], "O23": [10.14, 2.74, 1.54], "O24": [1.78, 6.83, 2.58], "O25": [3.99, 0.15, 11.02], "O26": [11.39, 1.98, 3.76], "O27": [6.8, 8.66, 0.02], "O28": [10.94, 6.97, 2.81], "O29": [6.47, 1.94, 9.36], "O30": [1.51, 8.33, 7.02], "O31": [6.81, 4.61, 9.1], "O32": [7.72, 3.83, 5.15], "O33": [6.71, 7.11, 2.31], "O34": [9.65, 4.24, 10.77], "O35": [1.25, 3.5, 5.06], "O36": [3.26, 4.7, 9.05], "O37": [4.26, 7.05, 2.67], "O38": [3.21, 3.71, 6.64], "O39": [8.88, 7.87, 1.41], "O40": [0.13, 2.66, 10.81], "O41": [3.54, 6.96, 7.78], "O42": [3.2, 2.75, 0.05], "O43": [8.24, 10.43, 1.23], "O44": [1.72, 5.82, 6.23], "O45": [9.09, 5.71, 6.29], "O46": [4.17, 9.08, 10.32], "O47": [1.31, 2.94, 8.44], "O48": [11.62, 4.85, 1.42], "O49": [5.34, 0.11, 7.84], "O50": [7.44, 6.06, 0.03], "O51": [4.67, 9.39, 6.62], "O52": [8.29, 7.85, 5.11], "O53": [3.16, 5.06, 4.18], "O54": [0.12, 10.09, -0.1], "O55": [5.31, 2.63, 4.48], "O56": [4.01, 0.62, 3.23], "O57": [0.45, 9.22, 2.4], "O58": [0.14, 0.42, 1.9], "O59": [3.25, 4.86, 1.61], "O60": [8.62, 7.87, 7.78], "O61": [3.39, 7.6, 5.29], "O62": [9.38, 0.69, 2.84], "O63": [10.71, 7.83, 6.32], "O64": [7.2, 1.27, 5.3], "O65": [5.22, 4.52, -0.13], "O66": [11.38, 10.12, 7.49], "O67": [0.38, 5.12, 10.25], "O68": [3.37, 9.87, 4.19], "O69": [2.34, 6.84, 10.17], "O70": [8.63, 2.96, 8.0], "Si71": [11.46, 4.39, -0.17], "Si72": [0.51, 1.89, 9.44], "Si73": [4.17, 3.78, 0.84], "Si74": [3.1, 5.95, 2.8], "Si75": [10.68, 1.49, 2.4], "Si76": [2.38, 4.53, 5.5], "Si77": [6.56, 2.73, 5.54], "Si78": [10.83, 8.68, 10.42], "Si79": [4.06, 10.2, 0.36], "Si80": [3.13, 1.33, 10.28], "Si81": [7.97, 6.51, 1.48], "Si82": [9.78, 2.12, 7.2], "Si83": [5.96, 10.03, 7.37], "Si84": [7.32, 9.12, 4.83], "Si85": [7.12, 3.17, 8.47], "Si86": [9.25, 4.4, 5.37], "Si87": [10.52, 5.41, 2.57], "Si88": [3.54, 6.28, 9.24], "Si89": [11.34, 3.29, 4.67], "Si90": [5.46, 8.11, 2.62], "Si91": [0.43, 7.6, 2.13], "Si92": [8.14, 11.36, 5.52], "Si93": [6.05, 5.34, 10.33], "Si94": [9.06, 3.79, 0.85], "Si95": [4.32, 8.9, 5.12], "Si96": [8.29, 9.09, 8.79], "Si97": [2.87, 3.36, 8.21], "Si98": [8.32, 9.03, 0.45], "Si99": [0.73, 6.69, 10.3], "Si100": [0.03, 8.41, 7.64], "Si101": [8.13, 11.3, 2.59], "Si102": [9.18, 7.32, 6.36], "Si103": [0.88, 10.41, 1.33], "Si104": [5.59, 8.34, 9.97], "Si105": [10.26, 11.23, 7.73], "Si106": [6.69, 2.3, 1.39], "Si107": [5.2, 1.7, 3.16], "Si108": [5.31, 1.65, 8.22], "Si109": [3.7, 10.49, 2.74], "Ga110": [2.52, 7.18, 6.57]}}, "gap_in_hse06_ev": 5.7, "gap_in_r2scan_ev": 4.69, "levels": [{"charges": "0/−1", "above_valence_edge_in_hse06_ev": 0.59, "below_conduction_edge_in_hse06_ev": 5.11, "notes_on_hse06": ["Here a carrier lies mainly on the film's atoms beyond the defect's first neighbours at charge 0, in a trap that the film has anyway or that the defect made."]}, {"charges": "−1/−2", "above_valence_edge_in_hse06_ev": 4.95, "below_conduction_edge_in_hse06_ev": 0.75, "above_valence_edge_in_r2scan_ev": 4.17, "notes_on_hse06": ["Here a carrier lies mainly on the film's atoms beyond the defect's first neighbours at charge −2, in a trap that the film has anyway or that the defect made."]}], "states_in_hse06": [{"charge": "0", "unpaired_electrons": 1, "carriers": "some trapped elsewhere in the film", "lowest_of_the_charges_tried_at_fermi_levels": "below 0.59 eV", "bonds_of_the_added_Ga": "O at 1.78, O at 1.79, O at 1.81, O at 1.81 Å", "atoms_with_most_spin": [{"atom": "N4", "spin": 0.67, "from_the_added_atom_angstrom": 5.8, "bonds": "Si at 1.79, Si at 1.85, Si at 1.94 Å"}, {"atom": "N11", "spin": 0.27, "from_the_added_atom_angstrom": 6.0, "bonds": "Si at 1.76, Si at 1.77, Si at 1.80 Å"}], "other_minima": [{"uncorrected_energy_over_this_in_hse06_ev": 0.2, "unpaired_electrons": 1}], "unpaired_electrons_tried_in_either_method": [1], "starts": {"HSE06": 3, "r²SCAN": 14}, "largest_force_ev_per_angstrom": 0.014, "relaxed_positions_of_atoms_that_moved_over_0.15_angstrom": {"O22": [8.88, 10.61, 8.53], "O26": [11.08, 1.83, 3.87], "O30": [1.5, 8.54, 7.09], "O35": [1.24, 3.29, 4.9], "O41": [3.65, 6.87, 7.7], "O43": [7.89, 10.22, 1.36], "O44": [1.45, 5.66, 6.08], "O58": [0.35, 0.45, 2.02], "O61": [3.45, 7.59, 5.03], "O62": [9.48, 0.4, 2.38], "O66": [11.3, 10.2, 7.67], "Si76": [2.25, 4.44, 5.44], "Si90": [5.52, 7.97, 2.68], "Ga110": [2.4, 7.15, 6.43]}}, {"charge": "−1", "unpaired_electrons": 0, "lowest_of_the_charges_tried_at_fermi_levels": "above 0.59 eV and below 4.95 eV", "formation_energy_in_r2scan_ev": 6.06, "correction_included_in_hse06_ev": 0.31, "bonds_of_the_added_Ga": "O at 1.78, O at 1.79, O at 1.80, O at 1.81 Å", "unpaired_electrons_tried_in_either_method": [0], "starts": {"HSE06": 1, "r²SCAN": 7}, "largest_force_ev_per_angstrom": 0.028, "relaxed_positions_of_atoms_that_moved_over_0.15_angstrom": {"O22": [8.82, 10.65, 8.53], "O26": [11.15, 1.88, 3.86], "O30": [1.48, 8.58, 7.06], "O35": [1.24, 3.34, 4.93], "O43": [8.03, 10.28, 1.29], "O44": [1.47, 5.67, 6.14], "O61": [3.46, 7.55, 5.06], "O62": [9.41, 0.53, 2.53], "O66": [11.23, 10.16, 7.67], "Si105": [10.14, 11.29, 7.82], "Ga110": [2.41, 7.18, 6.47]}}, {"charge": "−2", "unpaired_electrons": 1, "carriers": "some trapped elsewhere in the film", "lowest_of_the_charges_tried_at_fermi_levels": "above 4.95 eV", "formation_energy_in_r2scan_ev": 10.23, "correction_included_in_hse06_ev": 1.19, "bonds_of_the_added_Ga": "O at 1.78, O at 1.79, O at 1.79, O at 1.81 Å", "atoms_with_most_spin": [{"atom": "Si106", "spin": 0.62, "from_the_added_atom_angstrom": 8.7, "bonds": "N at 1.61, N at 1.79, N at 1.80 Å"}], "other_minima": [{"uncorrected_energy_over_this_in_hse06_ev": 2.14, "unpaired_electrons": 1, "carriers": "on or beside the defect"}], "unpaired_electrons_tried_in_either_method": [1], "starts": {"HSE06": 2, "r²SCAN": 12}, "largest_force_ev_per_angstrom": 0.016, "relaxed_positions_of_atoms_that_moved_over_0.15_angstrom": {"N15": [5.16, 2.67, 1.72], "O22": [8.83, 10.65, 8.52], "O25": [3.9, 0.07, 10.91], "O26": [11.16, 1.86, 3.87], "O27": [6.84, 8.52, -0.07], "O30": [1.47, 8.59, 7.02], "O33": [6.83, 7.19, 2.35], "O35": [1.26, 3.34, 4.89], "O37": [4.38, 6.96, 2.57], "O39": [8.97, 7.73, 1.26], "O43": [8.07, 10.21, 1.32], "O44": [1.49, 5.66, 6.13], "O50": [7.35, 5.93, 0.12], "O58": [0.29, 0.47, 1.98], "O61": [3.49, 7.54, 5.08], "O62": [9.47, 0.44, 2.54], "O65": [5.15, 4.42, -0.22], "O66": [11.24, 10.17, 7.7], "Si105": [10.14, 11.3, 7.82], "Si106": [6.59, 1.91, 0.97], "Si107": [5.33, 1.73, 3.09]}}], "notes_on_the_results": {"warnings": ["HSE06 often shares a hole between two O in silica, as at five of our six sites of Al there, where spin resonance finds it on one."]}}